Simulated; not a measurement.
{"formula": "Ag2HgSiSe2S2", "space_group": "Fmm2", "property": "piezoelectric response", "method": {"name": "r²SCAN, from the Berry phases and stresses of strained cells, the Born charges and the vibrations at Γ, at 0 K", "program": "dft", "known_error": "In our tests of r²SCAN on three crystals like wurtzite, d₃₃ was 2 to 20% from the measured one, and a soft crystal's coefficients, or those whose electrons' and atoms' parts largely cancel, can be much further off."}, "notes": ["The coefficients are the independent ones of one domain, in Voigt's notation, with x along a and y in the plane of a and b. e is for a held strain, and d for a free crystal. Both change sign in the inverted crystal.", "The values leave out spin–orbit coupling.", "The remaining notes are on the crystal's structure and ground state.", "r²SCAN puts Cu's and Ag's filled d levels too high, so such a compound's gap is typically 0.6 to 1.1 eV too narrow, and can close."], "caution": "Some of these results are doubtful; see the notes after them.", "values": {"largest_longitudinal_e_C_per_m2": 0.35, "largest_longitudinal_d_pC_per_N": 9.3, "largest_shear_d_pC_per_N": 24.1, "size_of_hydrostatic_d_pC_per_N": 2.1, "largest_longitudinal_g_mV_m_per_N": 60.9, "largest_thickness_coupling_k2_percent": 0.9, "largest_shear_thickness_coupling_k2_percent": 5.0, "largest_clamped_film_e31f_C_per_m2": 0.57, "largest_harvesting_figure_GPa": 1.9, "e_C_per_m2": {"e15": -0.51, "e24": 0.26, "e31": 0.1, "e32": 0.26, "e33": 0.04}, "d_pC_per_N": {"d15": -24.1, "d24": 17.5, "d31": 1.7, "d32": 3.7, "d33": -3.2}, "elastic_constants_GPa": {"C11": 69.1, "C12": 36.2, "C13": 47.7, "C22": 98.6, "C23": 51.9, "C33": 71.8, "C44": 14.6, "C55": 21.3, "C66": 9.8}}, "structure": {"cell": {"a": 8.013, "b": 8.198, "c": 11.757}, "sites": [["Ag", "8b", 0.25, 0.25, 0], ["Hg", "4a", 0, 0, 0.2456], ["Si", "4a", 0, 0, 0.7285], ["Se", "8c", 0, 0.2166, 0.8525], ["S", "8d", 0.2166, 0, 0.6229]], "relaxed_in": "r²SCAN", "starting_structure": "a calculated one from the Open Quantum Materials Database"}, "ground_state": {"method": "r²SCAN", "program": "dft", "energy_above_hull_meV_per_atom": 41, "magnetic_order": "none"}, "notes_on_the_results": {"notes": ["The longitudinal e is largest in size along (x, y, z) = (0.82, 0.00, 0.57), at −0.35 C/m². Of that, +0.81 comes from the electrons with the atoms held, and −1.16 from the atoms' shifts.", "A plate's most nearly longitudinal thickness vibration has a coupling k² of up to 0.9%, with the plate's normal along (x, y, z) = (0.00, 0.74, 0.67). Along it, the stiffness against stretching is 85 GPa. A shear thickness vibration's k² is up to 5.0%, with the normal along a. Its motion is along (x, y, z) = (0.00, 0.00, 1.00), with an e of 0.51 C/m² in size and a stiffness at zero field of 21.3 GPa.", "In a film that its substrate holds in the plane, the transverse coefficient e₃₁,f, which is the charge on its faces for a stretch in the plane, is up to 0.57 C/m² in size, with the film's normal along (x, y, z) = (0.76, 0.00, 0.65). With that normal, e₃₁,f is +0.57 C/m² for a stretch along (x, y, z) = (−0.65, 0.00, 0.76), against +0.39 for one across that. Of the +0.57, −0.74 comes from the electrons with the atoms held, and +1.31 from the atoms' shifts, to which the vibration at 105 cm⁻¹ (36% Ag, 26% Se and 22% S, by kinetic energy) gives +0.68. The harvesting figure e₃₁,f²/ε is up to 1.9 GPa, with the normal along (x, y, z) = (0.73, 0.00, 0.69).", "In size, the largest longitudinal d is 9.3 pC/N, along (x, y, z) = (0.78, 0.00, 0.63). The largest voltage coefficient g of a plate with electrodes on its faces, which is d over the free crystal's permittivity, both along its normal, is 60.9 mV m/N, along (x, y, z) = (0.00, 0.81, 0.58). The largest shear coefficient of any cut is 24.1 pC/N in size, with the field along a, and the shear in a plane that contains the field. The hydrostatic coefficient, which is the polarisation that an equal pressure on all sides gives, is 2.1 pC/N in size. For a field along the polar axis, in whichever sense gives the larger result, the least of the three principal strain coefficients is −3.2 pC/N.", "The lowest vibration at Γ, at 11 cm⁻¹, is too near zero to tell whether the crystal would distort."]}, "run_times": {"this_property": ["r²SCAN DFPT Γ-point phonons, permittivity and Born charges with their ground state (8 atoms, 200 k-points, further k-points of its own for the field's response): 97 s on 16 vCPUs (AMD EPYC).", "r²SCAN DFPT Γ-point phonons with their ground state (8 atoms, 864 k-points): 1.8 min on 16 vCPUs (AMD EPYC).", "r²SCAN single point with Berry-phase polarisation (8 atoms, 8×8×8 k-mesh): 39 s on 4 vCPUs (AMD EPYC).", "r²SCAN single point with Berry-phase polarisation, 6 runs (8 atoms, 8×8×8 k-mesh): 16 to 24 s each on 16 vCPUs (AMD EPYC), summing to 2.0 min.", "Together these used 89 vCPU-minutes."]}}